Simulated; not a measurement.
{"formula": "Zr3Fe8In", "space_group": "R3m", "property": "electric field gradients and quadrupole couplings", "method": {"name": "r²SCAN", "program": "dft", "known_error": "In our tests on 74 crystals, none a known magnet or with a U, 83 quadrupole couplings lay typically 10% from the measured ones, but small ones can be far off, and in four salts with nearly degenerate d orbitals Fe's Mössbauer splittings were mostly 1.6 to 3 times too large."}, "notes": ["The gradients are for atoms at rest. Vzz is the tensor's principal value of largest size. A coupling is the size of eQVzz/h, for the isotope's tabulated quadrupole moment Q (Stone, IAEA, INDC(NDS)-0833, 2021). A site's number counts its element's sites in the structure's order.", "Spin–orbit coupling is left out, which can move the gradients at and beside In. In our tests it moved some heavy elements' by next to nothing, and Bi's in Bi₂Se₃ by over half.", "The gradients are those of the magnetic state, whose order, uneven filling of the orbitals or slight distortion can give a site a gradient or an asymmetry that the structure's symmetry forbids. Where it makes a site's atoms differ, the largest is given. An NQR line leaves out the hyperfine field of that order, which would split it.", "The remaining notes are on the crystal's structure and ground state.", "r²SCAN puts the magnetic metals Cr, Fe and Co too low in energy beside many of their compounds, so one that has been made can seem unstable, most of all where that element is among its competing phases.", "r²SCAN can give a metal moments that are too large, or that the real one lacks, and can choose the wrong order."], "caution": "Some of these results are doubtful; see the notes after them.", "structure": {"cell": {"a": 5.002, "c": 24.546}, "sites": [["Zr", "3a", 0, 0, 0], ["Zr", "3a", 0, 0, 0.1265], ["Zr", "3a", 0, 0, 0.5037], ["Fe", "3a", 0, 0, 0.314], ["Fe", "3a", 0, 0, 0.8136], ["Fe", "9b", 0.1659, 0.8341, 0.3976], ["Fe", "9b", 0.1675, 0.8325, 0.8966], ["In", "3a", 0, 0, 0.6274]], "relaxed_in": "r²SCAN", "starting_structure": "a calculated one from the Alexandria database"}, "values": {"sites": {"Zr1": {"Vzz_1e21_V_per_m2": -0.64, "asymmetry": 0.0, "isotope": "91Zr", "quadrupole_coupling_size_MHz": 2.7, "highest_NQR_line_MHz": 0.811}, "Zr2": {"Vzz_1e21_V_per_m2": -0.66, "asymmetry": 0.0, "isotope": "91Zr", "quadrupole_coupling_size_MHz": 2.81, "highest_NQR_line_MHz": 0.843}, "Zr3": {"Vzz_1e21_V_per_m2": 1.54, "asymmetry": 0.0, "isotope": "91Zr", "quadrupole_coupling_size_MHz": 6.55, "highest_NQR_line_MHz": 1.97}, "Fe1": {"Vzz_1e21_V_per_m2": -7.25, "asymmetry": 0.0}, "Fe2": {"Vzz_1e21_V_per_m2": -5.84, "asymmetry": 0.0}, "Fe3": {"Vzz_1e21_V_per_m2": -6.31, "asymmetry": 0.17}, "Fe4": {"Vzz_1e21_V_per_m2": -6.56, "asymmetry": 0.36}, "In": {"Vzz_1e21_V_per_m2": 0.58, "asymmetry": 0.0, "Vzz_axis": "along c (towards a neighbouring Zr)", "isotope": "115In", "quadrupole_coupling_size_MHz": 10.8, "highest_NQR_line_MHz": 1.8}}}, "ground_state": {"method": "r²SCAN", "program": "dft", "energy_above_hull_meV_per_atom": 17, "magnetic_order": "ferrimagnetic"}, "notes_on_the_results": {"notes": ["At In, a coarser mesh of k-points changes the gradient by 10%.", "By Löwdin's projections, In's p orbital along the axis of Vzz holds 0.94 electrons, and the two across it 0.95 each on average. These counts move charge from anions to cations, so they compare only between sites with like neighbours, and to about 0.03 electron. In our tests an imbalance of under 0.2 electron followed the gradient poorly.", "At Zr1, Zr2, Zr3, Fe1, Fe2, Fe3 and Fe4, a coarser mesh of k-points may change the gradient by up to a quarter, or by 0.04 × 10²¹ V/m² where it is small."]}, "run_times": {"this_property": ["r²SCAN single point with electric field gradients, 2 runs (12 atoms, spin-polarised): 45 s (500 k-points) and 1.9 min (1,323 k-points) on 16 vCPUs (AMD EPYC).", "r²SCAN single point (12 atoms, 512 k-points, spin-polarised): 69 s on 16 vCPUs (AMD EPYC).", "Together these used 60 vCPU-minutes."]}}